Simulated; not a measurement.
{"material": "Cu on InP(001)", "family": "semiconductors under one contact", "design": {"semiconductor": "InP", "face": "(001)", "contact": "Cu"}, "name": "Cu on InP(001)", "semiconductor": "InP", "semiconductor_face": "(001)", "contact": "Cu", "contact_structure": "fcc", "contact_space_group": "Fm-3m", "spin": "none, so any magnetic order is left out", "terminating_element": null, "segregated_element": null, "method": "Periodic cells of alternating semiconductor and contact, each with two interfaces and its own orientation of the contact, which takes the strain. The learned potential PET-MAD chose each cell's endings and arrangement. Our DFT code then relaxed all but the semiconductor's middle in r²SCAN (PAW, 480 eV). A barrier joins r²SCAN's Fermi level to the bulk's HSE06 band edges through the electrostatic potential in that middle, with spin–orbit coupling in the valence edge. It and the interface energy are means of the cell's two interfaces. The interface energy is against the bulk semiconductor and the strained contact, whose strain energy is the learned potential's, at the chemical potentials given, and against the pure element for any added atoms. A relaxation has settled once its forces are under 0.12 eV/Å and the next step promises under 0.03 eV, or once they are under 0.35 eV/Å and two steps have gained under 0.03 eV.", "check_against_measurements": {"summary": "The calculated electron barriers were compared with 84 published values, for cleanly laid metals and a few silicides on 16 semiconductors, and their difference between two semiconductors under one contact was 0.42 eV off (root mean square), or 0.38 eV without two partly finished cases. Diamond, SiC, GaN and ZnO were then set aside, as their barriers had been 0.6 to 1.2 eV off in separate checks of changing the contact, and on the other eleven it was 0.30 eV off, against 0.58 eV for predicting none, with barriers that were 0.16 eV too low on average, and nearly 0.4 eV on ZnS, ZnTe and CdTe. The difference between two contacts on one III–V crystal was worse than predicting none, and so was that between two nitrides or other such compounds on Si or Ge. On Ge, counting a later comparison, six of the seven contacts that were calculated under 0.35 eV measure 0.49 to 0.60. The ordered alloys, InAs, GaSb, AlSb, AlP, BP, BAs, BeTe, CdSe, the polar faces of CdS, compound contacts on any of these but Si and Ge, hole barriers, interface energies and the effect of changing the face are unchecked.", "properties": {"electron barrier": {"bar": "missed, with an error in a change of 0.42 eV, against a bar of 0.40 and 1.50 for predicting no change, once two partly finished cases are counted", "least_change_taken_as_resolved": "0.45 eV"}}, "failed": {"a barrier's change between two contacts on one III–V crystal": "an error in a change of 0.22 eV, against a bar of 0.40 and 0.17 for predicting no change", "a barrier's change between two nitrides or other such compounds on Si or Ge": "an error in a change of 0.36 eV, against a bar of 0.40 and 0.26 for predicting no change"}}, "notes": ["every interface is clean and at 0 K; the search lets the outer 3 to 4 Å of each crystal mix, which for a reactive metal can take up most or all of the contact, as that may be only 11 Å thick", "the search is short and can miss the lowest arrangement, and the barriers have no image lowering or band bending", "the k-mesh is shifted to leave out the zone's centre, so states at a band's very edge aren't sampled; a negative barrier means that the Fermi level lies in the band, and its size is rough", "VASP supplied the band edges' small steps from the k-mesh to the true extrema, and the spin–orbit shift"], "caution": "Some of these results are doubtful; see the notes after them.", "electron_barrier_eV": 0.32, "hole_barrier_eV": 1.01, "hse06_band_gap_eV": 1.34, "interface_energy_J_per_m2": 0.92, "values_are": "means over the cells", "cells_without_a_result": 0, "barrier_standard_error_eV": 0.07, "barrier_standard_error_is": "from the 0.14 eV by which such a contact's cells usually scatter", "chemical_potentials_against_the_elements_eV": {"In": -0.38, "P": -0.38, "Cu": 0.0}, "cells": [{"contact_face": "(311)", "contact_strains_percent": [-0.5, -1.0], "area_angstrom2": 104.6, "formula": "Cu120In48P55", "electron_barrier_eV": 0.21, "hole_barrier_eV": 1.13, "interface_energy_J_per_m2": 0.93, "rough_electron_barriers_at_the_semiconductors_upper_and_lower_faces_from_the_field_in_its_middle_eV": [0.36, 0.06], "k_mesh": [4, 2, 1], "largest_force_eV_per_angstrom": 0.046, "relaxation_settled": true, "thickest_mixed_layer_angstrom": 0.6, "contact_atoms": 120, "contact_atoms_over_3.6_angstrom_from_the_semiconductors": 68, "structure_from_the_learned_potential": {"lattice_angstrom": [[8.349, 0.0, 0.0], [0.0, 12.523, 0.0], [-0.123, 6.119, 37.903]], "species": ["Cu", "Cu", "Cu", "Cu", "Cu", "Cu", "Cu", "Cu", "Cu", "Cu", "Cu", "Cu", "Cu", "Cu", "Cu", "Cu", "Cu", "Cu", "Cu", "Cu", "Cu", "Cu", "Cu", "Cu", "Cu", "Cu", "Cu", "Cu", "Cu", "Cu", "Cu", "Cu", "Cu", "Cu", "Cu", "Cu", "Cu", "Cu", "Cu", "Cu", "P", "P", "P", "P", "P", "P", "Cu", "In", "In", "In", "In", "In", "In", "P", "P", "P", "P", "P", "P", "In", "In", "In", "In", "In", "In", "P", "P", "P", "P", "P", "P", "In", "In", "In", "In", "In", "In", "P", "P", "P", "P", "P", "P", "In", "In", "In", "In", "In", "In", "P", "P", "P", "P", "P", "P", "In", "In", "In", "In", "In", "In", "P", "P", "P", "P", "P", "P", "In", "In", "In", "In", "In", "In", "P", "P", "P", "P", "P", "P", "In", "In", "In", "In", "In", "In", "P", "P", "P", "P", "P", "P", "In", "In", "In", "In", "In", "In", "P", "P", "P", "P", "P", "P", "Cu", "Cu", "Cu", "Cu", "Cu", "Cu", "Cu", "Cu", "Cu", "P", "Cu", "Cu", "Cu", "Cu", "Cu", "Cu", "Cu", "Cu", "Cu", "Cu", "Cu", "Cu", "Cu", "Cu", "Cu", "Cu", "Cu", "Cu", "Cu", "Cu", "Cu", "Cu", "Cu", "Cu", "Cu", "Cu", "Cu", "Cu", "Cu", "Cu", "Cu", "Cu", "Cu", "Cu", "Cu", "Cu", "Cu", "Cu", "Cu", "Cu", "Cu", "Cu", "Cu", "Cu", "Cu", "Cu", "Cu", "Cu", "Cu", "Cu", "Cu", "Cu", "Cu", "Cu", "Cu", "Cu", "Cu", "Cu", "Cu", "Cu", "Cu", "Cu", "Cu", "Cu", "Cu", "Cu", "Cu", "Cu", "Cu", "Cu"], "cartesian_positions_angstrom": [[4.961, 2.632, -16.272], [4.957, 5.162, -16.257], [0.788, 6.414, -16.246], [0.778, 1.379, -16.238], [4.958, 7.676, -16.243], [4.982, 10.175, -16.237], [0.774, 3.898, -16.232], [0.806, 11.414, -16.228], [0.79, 8.91, -16.214], [4.964, 0.149, -16.216], [2.684, 2.632, -15.218], [6.877, 6.409, -15.204], [2.689, 5.145, -15.197], [6.864, 3.902, -15.182], [2.725, 10.154, -15.167], [6.894, 11.426, -15.165], [6.891, 8.901, -15.163], [2.683, 7.672, -15.156], [2.721, 0.143, -15.15], [6.849, 1.374, -15.152], [4.637, 3.888, -14.14], [4.612, 6.396, -14.106], [0.398, 2.674, -14.08], [0.441, 5.143, -14.065], [0.482, 10.113, -14.052], [4.672, 8.92, -14.038], [4.668, 11.496, -14.028], [0.514, 0.142, -14.022], [0.454, 7.685, -13.994], [4.61, 1.396, -13.994], [2.332, 3.879, -13.075], [6.532, 10.148, -13.0], [6.567, 5.132, -13.0], [2.323, 6.363, -12.99], [2.353, 11.411, -12.978], [6.466, 2.66, -12.975], [2.355, 1.422, -12.977], [6.529, 7.643, -12.972], [2.526, 8.868, -12.898], [6.746, 0.137, -12.878], [8.353, 6.373, -12.092], [4.209, 10.415, -12.07], [0.006, 1.734, -12.037], [0.039, 11.017, -12.008], [4.149, 2.632, -11.973], [4.247, 7.235, -11.96], [4.24, 4.949, -11.944], [6.225, 6.205, -10.379], [2.047, 10.446, -10.367], [2.038, 6.235, -10.358], [6.218, 2.087, -10.34], [6.242, 10.39, -10.35], [2.027, 2.037, -10.333], [2.074, 8.342, -8.906], [6.235, 12.502, -8.9], [2.059, 4.148, -8.882], [6.3, 8.303, -8.889], [6.288, 4.155, -8.842], [2.113, 12.5, -8.846], [4.186, 12.515, -7.357], [4.165, 4.169, -7.39], [4.183, 8.345, -7.419], [-0.013, 12.521, -7.401], [0.006, 4.177, -7.345], [0.011, 8.357, -7.377], [4.176, 2.089, -5.915], [4.172, 6.262, -5.934], [4.178, 10.414, -5.921], [0.0, 2.071, -5.916], [0.005, 6.272, -5.908], [-0.001, 10.444, -5.92], [6.262, 10.436, -4.428], [6.262, 2.087, -4.428], [6.262, 6.262, -4.428], [2.087, 10.436, -4.428], [2.087, 2.087, -4.428], [2.087, 6.262, -4.428], [6.262, 0.0, -2.952], [6.262, 4.174, -2.952], [6.262, 8.349, -2.952], [2.087, 0.0, -2.952], [2.087, 4.174, -2.952], [2.087, 8.349, -2.952], [0.0, 8.349, -1.476], [0.0, 12.524, -1.476], [0.0, 4.174, -1.476], [4.174, 8.349, -1.476], [4.174, 12.524, -1.476], [4.174, 4.174, -1.476], [0.0, 10.436, 0.0], [0.0, 2.087, 0.0], [0.0, 6.262, 0.0], [4.174, 10.436, 0.0], [4.174, 2.087, 0.0], [4.174, 6.262, 0.0], [2.087, 6.262, 1.476], [2.087, 10.436, 1.476], [2.087, 2.087, 1.476], [6.262, 6.262, 1.476], [6.262, 10.436, 1.476], [6.262, 2.087, 1.476], [2.087, 8.349, 2.952], [2.087, 0.0, 2.952], [2.087, 4.174, 2.952], [6.262, 8.349, 2.952], [6.262, 0.0, 2.952], [6.262, 4.174, 2.952], [4.174, 4.174, 4.428], [4.174, 8.349, 4.428], [4.174, 12.524, 4.428], [0.0, 4.174, 4.428], [0.0, 8.349, 4.428], [0.0, 0.0, 4.428], [4.154, 6.261, 5.881], [4.171, 10.441, 5.92], [4.171, 2.081, 5.921], [0.007, 6.261, 5.887], [0.012, 10.446, 5.922], [0.012, 2.076, 5.922], [6.265, 2.066, 7.39], [6.25, 6.261, 7.31], [6.265, 10.457, 7.39], [2.092, 2.044, 7.418], [2.083, 6.262, 7.364], [2.092, 10.48, 7.419], [6.246, 8.314, 8.8], [6.246, 4.208, 8.801], [2.063, 8.35, 8.838], [2.063, 4.172, 8.837], [6.274, 12.523, 8.902], [2.125, -0.0, 8.993], [4.165, 8.308, 10.28], [4.164, 4.214, 10.28], [8.312, 4.231, 10.299], [8.311, 8.295, 10.299], [-0.01, 0.002, 10.439], [4.249, 12.522, 10.498], [8.278, 10.324, 11.842], [8.274, 2.204, 11.842], [4.069, 6.261, 11.826], [4.366, 2.268, 11.954], [4.366, 10.254, 11.954], [0.124, 6.264, 11.96], [2.086, 2.372, 12.808], [2.088, 10.154, 12.809], [6.222, 6.262, 12.801], [6.277, 3.665, 12.868], [2.1, 5.047, 12.863], [2.101, 7.483, 12.866], [6.278, 8.858, 12.871], [6.325, 11.265, 12.901], [6.323, 1.258, 12.901], [2.156, 0.001, 13.359], [3.993, 3.732, 13.947], [3.995, 8.795, 13.951], [8.162, 5.009, 13.976], [8.163, 7.515, 13.977], [8.217, -0.001, 14.044], [4.036, 11.282, 14.063], [4.034, 1.245, 14.064], [8.225, 9.994, 14.088], [8.222, 2.528, 14.089], [4.034, 6.263, 14.074], [1.78, 3.785, 15.073], [1.782, 8.74, 15.076], [5.94, 4.986, 15.068], [5.941, 7.54, 15.07], [5.972, 0.002, 15.097], [1.746, 6.263, 15.131], [5.934, 10.011, 15.152], [5.931, 2.516, 15.152], [1.751, 1.282, 15.229], [1.752, 11.243, 15.23], [7.863, 8.75, 16.191], [7.861, 3.775, 16.189], [3.68, 5.005, 16.182], [3.682, 7.52, 16.183], [7.833, 6.263, 16.196], [3.697, 0.003, 16.233], [3.673, 2.532, 16.233], [3.675, 9.996, 16.234], [7.836, 11.262, 16.248], [7.834, 1.263, 16.248], [1.392, 0.002, 17.365], [5.575, 11.271, 17.305], [1.399, 2.532, 17.317], [5.573, 1.259, 17.306], [1.406, 5.017, 17.3], [5.584, 3.772, 17.308], [1.407, 7.506, 17.301], [5.583, 6.262, 17.262], [1.402, 9.995, 17.319], [5.588, 8.756, 17.308], [3.301, 1.264, 18.395], [7.47, 0.002, 18.401], [3.309, 3.773, 18.394], [7.48, 2.521, 18.398], [3.319, 6.259, 18.372], [7.486, 5.014, 18.382], [3.311, 8.752, 18.39], [7.487, 7.509, 18.383], [3.303, 11.27, 18.394], [7.482, 10.007, 18.4], [5.213, 2.516, 19.482], [1.031, 1.269, 19.499], [5.219, 5.019, 19.48], [1.039, 3.766, 19.494], [5.218, 7.502, 19.471], [1.045, 6.257, 19.482], [5.214, 10.018, 19.476], [1.034, 8.757, 19.49], [5.201, 0.007, 19.48], [1.032, 11.265, 19.5], [7.124, 3.764, 20.575], [2.946, 2.515, 20.566], [7.122, 6.258, 20.564], [2.953, 5.012, 20.572], [7.112, 8.755, 20.572], [2.941, 7.501, 20.555], [7.113, 11.271, 20.558], [2.942, 10.015, 20.547], [7.113, 1.261, 20.559], [2.934, 0.011, 20.569]]}, "structure_relaxed_in_r2scan": {"lattice_angstrom": [[8.349, 0.0, 0.0], [0.0, 12.523, 0.0], [-0.12, 6.101, 37.938]], "species": ["Cu", "Cu", "Cu", "Cu", "Cu", "Cu", "Cu", "Cu", "Cu", "Cu", "Cu", "Cu", "Cu", "Cu", "Cu", "Cu", "Cu", "Cu", "Cu", "Cu", "Cu", "Cu", "Cu", "Cu", "Cu", "Cu", "Cu", "Cu", "Cu", "Cu", "Cu", "Cu", "Cu", "Cu", "Cu", "Cu", "Cu", "Cu", "Cu", "Cu", "P", "P", "P", "P", "P", "P", "Cu", "In", "In", "In", "In", "In", "In", "P", "P", "P", "P", "P", "P", "In", "In", "In", "In", "In", "In", "P", "P", "P", "P", "P", "P", "In", "In", "In", "In", "In", "In", "P", "P", "P", "P", "P", "P", "In", "In", "In", "In", "In", "In", "P", "P", "P", "P", "P", "P", "In", "In", "In", "In", "In", "In", "P", "P", "P", "P", "P", "P", "In", "In", "In", "In", "In", "In", "P", "P", "P", "P", "P", "P", "In", "In", "In", "In", "In", "In", "P", "P", "P", "P", "P", "P", "In", "In", "In", "In", "In", "In", "P", "P", "P", "P", "P", "P", "Cu", "Cu", "Cu", "Cu", "Cu", "Cu", "Cu", "Cu", "Cu", "P", "Cu", "Cu", "Cu", "Cu", "Cu", "Cu", "Cu", "Cu", "Cu", "Cu", "Cu", "Cu", "Cu", "Cu", "Cu", "Cu", "Cu", "Cu", "Cu", "Cu", "Cu", "Cu", "Cu", "Cu", "Cu", "Cu", "Cu", "Cu", "Cu", "Cu", "Cu", "Cu", "Cu", "Cu", "Cu", "Cu", "Cu", "Cu", "Cu", "Cu", "Cu", "Cu", "Cu", "Cu", "Cu", "Cu", "Cu", "Cu", "Cu", "Cu", "Cu", "Cu", "Cu", "Cu", "Cu", "Cu", "Cu", "Cu", "Cu", "Cu", "Cu", "Cu", "Cu", "Cu", "Cu", "Cu", "Cu", "Cu", "Cu", "Cu"], "cartesian_positions_angstrom": [[4.963, 2.648, -16.293], [4.955, 5.176, -16.285], [0.787, 6.434, -16.262], [0.782, 1.397, -16.268], [4.951, 7.694, -16.269], [4.984, 10.195, -16.269], [0.771, 3.915, -16.259], [0.805, 11.437, -16.26], [0.783, 8.933, -16.239], [4.957, 0.164, -16.243], [2.691, 2.652, -15.221], [6.879, 6.426, -15.197], [2.688, 5.163, -15.208], [6.86, 3.925, -15.192], [2.728, 10.182, -15.184], [6.896, 11.446, -15.178], [6.886, 8.915, -15.178], [2.676, 7.696, -15.167], [2.722, 0.166, -15.167], [6.851, 1.388, -15.164], [4.641, 3.918, -14.143], [4.62, 6.417, -14.128], [0.412, 2.693, -14.101], [0.441, 5.165, -14.071], [0.492, 10.152, -14.069], [4.672, 8.947, -14.064], [4.683, 11.513, -14.035], [0.524, 0.168, -14.041], [0.45, 7.723, -13.987], [4.623, 1.425, -14.004], [2.335, 3.911, -13.074], [6.535, 10.165, -13.005], [6.564, 5.135, -12.98], [2.324, 6.397, -12.992], [2.367, 11.45, -12.984], [6.474, 2.679, -12.967], [2.364, 1.444, -12.97], [6.52, 7.678, -12.951], [2.519, 8.902, -12.912], [6.751, 0.159, -12.893], [8.343, 6.396, -12.112], [4.199, 10.447, -12.069], [0.027, 1.789, -12.052], [0.021, 11.027, -12.009], [4.143, 2.657, -11.964], [4.247, 7.296, -11.995], [4.23, 4.993, -11.937], [6.216, 6.143, -10.395], [2.026, 10.41, -10.379], [2.036, 6.183, -10.373], [6.21, 2.066, -10.338], [6.24, 10.348, -10.35], [2.033, 2.037, -10.319], [2.074, 8.306, -8.904], [6.239, 12.474, -8.895], [2.053, 4.129, -8.846], [6.29, 8.255, -8.886], [6.295, 4.119, -8.811], [2.111, 12.475, -8.852], [4.187, 12.503, -7.361], [4.172, 4.156, -7.387], [4.182, 8.329, -7.423], [-0.008, 12.504, -7.408], [0.005, 4.153, -7.323], [0.009, 8.338, -7.385], [4.173, 2.077, -5.902], [4.17, 6.253, -5.918], [4.177, 10.405, -5.913], [0.001, 2.048, -5.895], [0.003, 6.262, -5.894], [-0.002, 10.429, -5.913], [6.262, 10.436, -4.428], [6.262, 2.087, -4.428], [6.262, 6.262, -4.428], [2.087, 10.436, -4.428], [2.087, 2.087, -4.428], [2.087, 6.262, -4.428], [6.262, 0.0, -2.952], [6.262, 4.174, -2.952], [6.262, 8.349, -2.952], [2.087, 0.0, -2.952], [2.087, 4.174, -2.952], [2.087, 8.349, -2.952], [0.0, 8.349, -1.476], [0.0, 12.524, -1.476], [0.0, 4.174, -1.476], [4.174, 8.349, -1.476], [4.174, 12.524, -1.476], [4.174, 4.174, -1.476], [0.0, 10.436, 0.0], [0.0, 2.087, 0.0], [0.0, 6.262, 0.0], [4.174, 10.436, 0.0], [4.174, 2.087, 0.0], [4.174, 6.262, 0.0], [2.087, 6.262, 1.476], [2.087, 10.436, 1.476], [2.087, 2.087, 1.476], [6.262, 6.262, 1.476], [6.262, 10.436, 1.476], [6.262, 2.087, 1.476], [2.087, 8.349, 2.952], [2.087, 0.0, 2.952], [2.087, 4.174, 2.952], [6.262, 8.349, 2.952], [6.262, 0.0, 2.952], [6.262, 4.174, 2.952], [4.174, 4.174, 4.428], [4.174, 8.349, 4.428], [4.174, 12.524, 4.428], [0.0, 4.174, 4.428], [0.0, 8.349, 4.428], [0.0, 0.0, 4.428], [4.151, 6.261, 5.872], [4.17, 10.441, 5.912], [4.17, 2.083, 5.912], [0.006, 6.262, 5.878], [0.004, 10.445, 5.912], [0.004, 2.078, 5.911], [6.262, 2.065, 7.393], [6.247, 6.261, 7.302], [6.262, 10.459, 7.393], [2.086, 2.046, 7.411], [2.082, 6.261, 7.364], [2.087, 10.476, 7.41], [6.242, 8.313, 8.793], [6.242, 4.21, 8.795], [2.06, 8.35, 8.828], [2.056, 4.172, 8.83], [6.265, 12.524, 8.905], [2.118, -0.001, 8.968], [4.162, 8.305, 10.28], [4.16, 4.218, 10.279], [8.302, 4.241, 10.305], [8.304, 8.286, 10.298], [-0.009, -0.0, 10.437], [4.224, 12.523, 10.502], [8.296, 10.32, 11.832], [8.292, 2.201, 11.837], [4.063, 6.26, 11.828], [4.375, 2.271, 11.95], [4.377, 10.254, 11.951], [0.127, 6.267, 11.977], [2.107, 2.369, 12.803], [2.11, 10.157, 12.805], [6.231, 6.262, 12.797], [6.272, 3.682, 12.877], [2.105, 5.04, 12.847], [2.106, 7.489, 12.848], [6.277, 8.842, 12.877], [6.337, 11.259, 12.898], [6.332, 1.264, 12.9], [2.157, 0.001, 13.394], [4.004, 3.741, 13.97], [4.007, 8.786, 13.97], [8.168, 5.008, 13.99], [8.171, 7.517, 13.994], [8.214, 0.001, 14.075], [4.043, 11.271, 14.067], [4.039, 1.257, 14.067], [8.224, 10.003, 14.086], [8.219, 2.522, 14.088], [4.033, 6.264, 14.078], [1.786, 3.786, 15.065], [1.789, 8.741, 15.068], [5.946, 4.986, 15.07], [5.948, 7.54, 15.074], [5.974, 0.002, 15.1], [1.746, 6.262, 15.118], [5.94, 10.016, 15.146], [5.936, 2.511, 15.148], [1.752, 1.294, 15.246], [1.756, 11.233, 15.245], [7.869, 8.757, 16.196], [7.865, 3.771, 16.196], [3.684, 5.007, 16.193], [3.685, 7.519, 16.192], [7.835, 6.264, 16.216], [3.698, 0.004, 16.244], [3.678, 2.527, 16.253], [3.682, 10.001, 16.252], [7.834, 11.26, 16.266], [7.834, 1.268, 16.268], [1.393, 0.002, 17.376], [5.578, 11.272, 17.31], [1.4, 2.534, 17.329], [5.578, 1.256, 17.312], [1.41, 5.019, 17.306], [5.585, 3.769, 17.322], [1.412, 7.505, 17.305], [5.586, 6.262, 17.27], [1.403, 9.996, 17.332], [5.588, 8.758, 17.323], [3.304, 1.26, 18.408], [7.471, 0.002, 18.412], [3.311, 3.775, 18.406], [7.477, 2.522, 18.413], [3.316, 6.26, 18.382], [7.487, 5.01, 18.394], [3.313, 8.751, 18.4], [7.489, 7.514, 18.394], [3.308, 11.273, 18.407], [7.479, 10.005, 18.415], [5.21, 2.51, 19.488], [1.028, 1.27, 19.51], [5.217, 5.024, 19.486], [1.033, 3.764, 19.5], [5.216, 7.498, 19.478], [1.045, 6.258, 19.482], [5.212, 10.022, 19.487], [1.03, 8.758, 19.497], [5.2, 0.007, 19.492], [1.029, 11.263, 19.509], [7.116, 3.764, 20.586], [2.945, 2.517, 20.574], [7.123, 6.259, 20.571], [2.946, 5.014, 20.582], [7.105, 8.756, 20.588], [2.936, 7.503, 20.567], [7.11, 11.276, 20.572], [2.942, 10.012, 20.556], [7.108, 1.257, 20.574], [2.928, 0.01, 20.581]]}}, {"contact_face": "(311)", "contact_strains_percent": [4.4, -5.6], "area_angstrom2": 52.3, "formula": "Cu56In24P27", "electron_barrier_eV": 0.41, "hole_barrier_eV": 0.93, "interface_energy_J_per_m2": 0.8, "rough_electron_barriers_at_the_semiconductors_upper_and_lower_faces_from_the_field_in_its_middle_eV": [0.51, 0.31], "k_mesh": [6, 4, 1], "largest_force_eV_per_angstrom": 0.032, "relaxation_settled": true, "thickest_mixed_layer_angstrom": 0.4, "contact_atoms": 56, "contact_atoms_over_3.6_angstrom_from_the_semiconductors": 32, "structure_from_the_learned_potential": {"lattice_angstrom": [[4.174, 4.174, 0.0], [-8.349, 4.174, 0.0], [0.895, 1.666, 37.011]], "species": ["Cu", "Cu", "Cu", "Cu", "Cu", "Cu", "Cu", "Cu", "Cu", "Cu", "Cu", "Cu", "Cu", "Cu", "Cu", "Cu", "Cu", "Cu", "Cu", "P", "P", "P", "In", "In", "In", "P", "P", "P", "In", "In", "In", "P", "P", "P", "In", "In", "In", "P", "P", "P", "In", "In", "In", "P", "P", "P", "In", "In", "In", "P", "P", "P", "In", "In", "In", "P", "P", "P", "In", "In", "In", "P", "P", "P", "In", "In", "In", "Cu", "P", "Cu", "P", "P", "Cu", "Cu", "Cu", "Cu", "Cu", "Cu", "Cu", "Cu", "Cu", "Cu", "Cu", "Cu", "Cu", "Cu", "Cu", "Cu", "Cu", "Cu", "Cu", "Cu", "Cu", "Cu", "Cu", "Cu", "Cu", "Cu", "Cu", "Cu", "Cu", "Cu", "Cu", "Cu", "Cu", "Cu", "Cu"], "cartesian_positions_angstrom": [[0.37, 1.64, -16.171], [-0.475, 5.826, -16.162], [-2.965, 5.84, -16.147], [-2.128, 1.671, -16.158], [-5.509, 5.858, -16.103], [0.647, 3.884, -15.122], [-4.38, 3.894, -15.101], [-1.871, 3.92, -15.05], [3.088, 3.936, -15.029], [-6.875, 3.904, -14.997], [-4.127, 6.163, -14.045], [-0.769, 2.005, -14.014], [-3.235, 1.927, -14.018], [-1.591, 6.112, -13.901], [1.69, 1.963, -13.873], [-2.998, 4.188, -12.84], [-5.414, 4.207, -12.821], [-0.328, 4.191, -12.81], [-8.099, 4.135, -12.771], [-4.23, 2.218, -11.95], [0.036, 2.093, -11.877], [-4.157, 6.163, -11.816], [-2.098, 2.095, -10.4], [-6.257, 6.245, -10.33], [-2.079, 6.251, -10.303], [2.08, 4.186, -8.893], [-2.074, 4.149, -8.856], [-6.264, 4.169, -8.838], [-4.168, 4.174, -7.375], [4.156, 4.178, -7.386], [0.011, 4.17, -7.383], [-4.177, 6.264, -5.91], [0.002, 2.085, -5.908], [-4.172, 2.082, -5.909], [-2.087, 2.087, -4.428], [-2.087, 6.262, -4.428], [-6.262, 6.262, -4.428], [-2.087, 4.174, -2.952], [-6.262, 4.174, -2.952], [2.087, 4.174, -2.952], [4.174, 4.174, -1.476], [0.0, 4.174, -1.476], [-4.174, 4.174, -1.476], [0.0, 2.087, 0.0], [-4.174, 2.087, 0.0], [-4.174, 6.262, 0.0], [-2.087, 6.262, 1.476], [2.087, 2.087, 1.476], [-2.087, 2.087, 1.476], [-6.262, 4.174, 2.952], [2.087, 4.174, 2.952], [-2.087, 4.174, 2.952], [0.0, 4.174, 4.428], [-4.174, 4.174, 4.428], [0.0, 0.0, 4.428], [-4.16, 2.089, 5.91], [-4.183, 6.256, 5.908], [0.006, 2.09, 5.905], [2.08, 2.096, 7.398], [-2.068, 2.103, 7.395], [-2.086, 6.243, 7.364], [2.091, 4.19, 8.867], [-6.285, 4.152, 8.843], [-2.063, 4.19, 8.884], [-4.199, 3.993, 10.322], [-4.177, 8.31, 10.401], [0.018, 4.225, 10.431], [0.525, 2.073, 12.019], [-5.533, 6.308, 12.05], [-4.123, 2.129, 12.121], [-2.276, 6.248, 12.286], [-1.775, 2.001, 12.375], [-3.951, 4.586, 12.929], [3.555, 4.218, 13.044], [-1.398, 4.25, 13.083], [-6.444, 4.293, 13.072], [1.079, 4.293, 13.131], [-3.643, 6.602, 14.279], [2.187, 2.351, 14.267], [-1.152, 6.568, 14.323], [-0.345, 2.368, 14.337], [-2.877, 2.468, 14.34], [-5.02, 4.616, 15.356], [2.462, 4.613, 15.352], [-0.038, 4.624, 15.372], [-2.548, 4.658, 15.38], [-7.542, 4.623, 15.354], [1.049, 2.69, 16.449], [-4.8, 6.868, 16.462], [-1.478, 2.705, 16.498], [-2.307, 6.885, 16.511], [-3.986, 2.697, 16.498], [-6.2, 4.949, 17.567], [-3.7, 4.953, 17.574], [-0.349, 0.766, 17.54], [-1.19, 4.944, 17.564], [1.319, 4.938, 17.552], [-5.118, 3.02, 18.681], [-2.609, 3.017, 18.674], [-3.46, 7.204, 18.694], [-0.094, 3.004, 18.652], [2.405, 3.009, 18.66], [0.167, 5.25, 19.741], [-1.493, 1.079, 19.721], [-2.339, 5.262, 19.744], [1.0, 1.082, 19.782], [-4.851, 5.268, 19.769]]}, "structure_relaxed_in_r2scan": {"lattice_angstrom": [[4.174, 4.174, 0.0], [-8.349, 4.174, 0.0], [0.927, 1.702, 37.033]], "species": ["Cu", "Cu", "Cu", "Cu", "Cu", "Cu", "Cu", "Cu", "Cu", "Cu", "Cu", "Cu", "Cu", "Cu", "Cu", "Cu", "Cu", "Cu", "Cu", "P", "P", "P", "In", "In", "In", "P", "P", "P", "In", "In", "In", "P", "P", "P", "In", "In", "In", "P", "P", "P", "In", "In", "In", "P", "P", "P", "In", "In", "In", "P", "P", "P", "In", "In", "In", "P", "P", "P", "In", "In", "In", "P", "P", "P", "In", "In", "In", "Cu", "P", "Cu", "P", "P", "Cu", "Cu", "Cu", "Cu", "Cu", "Cu", "Cu", "Cu", "Cu", "Cu", "Cu", "Cu", "Cu", "Cu", "Cu", "Cu", "Cu", "Cu", "Cu", "Cu", "Cu", "Cu", "Cu", "Cu", "Cu", "Cu", "Cu", "Cu", "Cu", "Cu", "Cu", "Cu", "Cu", "Cu", "Cu"], "cartesian_positions_angstrom": [[0.361, 1.636, -16.183], [-0.482, 5.821, -16.167], [-2.967, 5.837, -16.16], [-2.141, 1.658, -16.178], [-5.515, 5.847, -16.12], [0.646, 3.884, -15.124], [-4.382, 3.895, -15.096], [-1.871, 3.915, -15.047], [3.09, 3.931, -15.032], [-6.876, 3.91, -14.999], [-4.129, 6.162, -14.053], [-0.768, 1.994, -14.02], [-3.238, 1.923, -14.024], [-1.595, 6.118, -13.909], [1.688, 1.966, -13.894], [-2.999, 4.199, -12.85], [-5.41, 4.222, -12.827], [-0.324, 4.194, -12.815], [-8.09, 4.155, -12.776], [-4.226, 2.221, -11.959], [0.019, 2.103, -11.869], [-4.148, 6.188, -11.818], [-2.104, 2.098, -10.387], [-6.26, 6.25, -10.339], [-2.072, 6.254, -10.301], [2.078, 4.185, -8.887], [-2.077, 4.156, -8.845], [-6.262, 4.176, -8.836], [-4.17, 4.179, -7.37], [4.158, 4.18, -7.386], [0.011, 4.168, -7.378], [-4.178, 6.269, -5.905], [0.001, 2.085, -5.903], [-4.172, 2.085, -5.906], [-2.087, 2.087, -4.428], [-2.087, 6.262, -4.428], [-6.262, 6.262, -4.428], [-2.087, 4.174, -2.952], [-6.262, 4.174, -2.952], [2.087, 4.174, -2.952], [4.174, 4.174, -1.476], [0.0, 4.174, -1.476], [-4.174, 4.174, -1.476], [0.0, 2.087, 0.0], [-4.174, 2.087, 0.0], [-4.174, 6.262, 0.0], [-2.087, 6.262, 1.476], [2.087, 2.087, 1.476], [-2.087, 2.087, 1.476], [-6.262, 4.174, 2.952], [2.087, 4.174, 2.952], [-2.087, 4.174, 2.952], [0.0, 4.174, 4.428], [-4.174, 4.174, 4.428], [0.0, 0.0, 4.428], [-4.142, 2.088, 5.902], [-4.172, 6.256, 5.9], [0.027, 2.091, 5.895], [2.099, 2.098, 7.397], [-2.045, 2.1, 7.388], [-2.074, 6.249, 7.355], [2.144, 4.187, 8.866], [-6.254, 4.155, 8.84], [-2.019, 4.194, 8.864], [-4.143, 3.902, 10.282], [-4.124, 8.324, 10.405], [0.069, 4.246, 10.41], [0.486, 2.096, 12.009], [-5.569, 6.298, 12.092], [-4.17, 2.115, 12.108], [-2.356, 6.228, 12.302], [-1.81, 2.01, 12.405], [-3.991, 4.566, 12.909], [3.52, 4.223, 13.046], [-1.449, 4.24, 13.089], [-6.484, 4.284, 13.032], [1.04, 4.296, 13.142], [-3.671, 6.591, 14.276], [2.154, 2.356, 14.279], [-1.173, 6.572, 14.306], [-0.348, 2.365, 14.345], [-2.914, 2.472, 14.341], [-5.042, 4.61, 15.348], [2.448, 4.621, 15.353], [-0.058, 4.622, 15.374], [-2.568, 4.658, 15.38], [-7.554, 4.612, 15.35], [1.03, 2.681, 16.47], [-4.814, 6.862, 16.464], [-1.503, 2.706, 16.494], [-2.328, 6.875, 16.506], [-3.999, 2.694, 16.51], [-6.209, 4.935, 17.575], [-3.707, 4.952, 17.577], [-0.358, 0.766, 17.548], [-1.2, 4.942, 17.574], [1.312, 4.928, 17.557], [-5.119, 3.024, 18.688], [-2.613, 3.022, 18.682], [-3.458, 7.214, 18.703], [-0.097, 3.013, 18.662], [2.406, 3.005, 18.674], [0.179, 5.271, 19.754], [-1.481, 1.091, 19.732], [-2.328, 5.287, 19.76], [1.015, 1.105, 19.793], [-4.832, 5.281, 19.781]]}}, {"contact_face": "(100)", "contact_strains_percent": [2.4, 2.4], "area_angstrom2": 87.1, "formula": "Cu104In40P43", "electron_barrier_eV": 0.39, "hole_barrier_eV": 0.95, "interface_energy_J_per_m2": 1.0, "k_mesh": [4, 4, 1], "largest_force_eV_per_angstrom": 0.038, "relaxation_settled": true, "thickest_mixed_layer_angstrom": 0.0, "contact_atoms": 104, "contact_atoms_over_3.6_angstrom_from_the_semiconductors": 70, "structure_from_the_learned_potential": {"lattice_angstrom": [[4.174, 8.349, 0.0], [-8.349, 4.174, 0.0], [-3.054, 0.652, 38.26]], "species": ["Cu", "Cu", "Cu", "Cu", "Cu", "Cu", "Cu", "Cu", "Cu", "Cu", "Cu", "Cu", "Cu", "Cu", "Cu", "Cu", "Cu", "Cu", "Cu", "Cu", "Cu", "Cu", "Cu", "Cu", "Cu", "Cu", "P", "P", "P", "P", "In", "In", "In", "In", "In", "P", "P", "P", "P", "P", "In", "In", "In", "In", "In", "P", "P", "P", "P", "P", "In", "In", "In", "In", "In", "P", "P", "P", "P", "P", "In", "In", "In", "In", "In", "P", "P", "P", "P", "P", "In", "In", "In", "In", "In", "P", "P", "P", "P", "P", "In", "In", "In", "In", "In", "P", "P", "P", "P", "P", "In", "In", "In", "In", "In", "P", "P", "P", "P", "P", "In", "In", "In", "In", "In", "P", "P", "P", "P", "Cu", "Cu", "Cu", "Cu", "Cu", "Cu", "Cu", "Cu", "Cu", "Cu", "Cu", "Cu", "Cu", "Cu", "Cu", "Cu", "Cu", "Cu", "Cu", "Cu", "Cu", "Cu", "Cu", "Cu", "Cu", "Cu", "Cu", "Cu", "Cu", "Cu", "Cu", "Cu", "Cu", "Cu", "Cu", "Cu", "Cu", "Cu", "Cu", "Cu", "Cu", "Cu", "Cu", "Cu", "Cu", "Cu", "Cu", "Cu", "Cu", "Cu", "Cu", "Cu", "Cu", "Cu", "Cu", "Cu", "Cu", "Cu", "Cu", "Cu", "Cu", "Cu", "Cu", "Cu", "Cu", "Cu", "Cu", "Cu", "Cu", "Cu", "Cu", "Cu", "Cu", "Cu", "Cu", "Cu", "Cu", "Cu"], "cartesian_positions_angstrom": [[-6.257, 6.253, -14.93], [-2.712, 5.271, -14.897], [-1.451, 3.06, -14.896], [0.868, 4.342, -14.88], [-5.032, 3.987, -14.879], [-0.193, 0.769, -14.849], [-3.971, 7.564, -14.849], [-0.447, 6.62, -14.805], [0.459, 10.061, -14.801], [-1.813, 8.832, -14.786], [-3.115, 11.047, -14.801], [1.825, 7.848, -14.787], [-5.224, 9.806, -14.799], [-4.518, 5.69, -13.226], [0.354, 2.64, -13.221], [-0.94, 4.743, -13.19], [-3.225, 3.586, -13.189], [-6.746, 4.546, -13.152], [-5.77, 7.961, -13.15], [1.494, 6.021, -13.091], [-1.488, 10.66, -13.089], [-2.26, 6.974, -13.069], [-1.902, 1.358, -13.068], [0.006, 8.336, -13.022], [-3.62, 9.293, -12.782], [3.633, 7.378, -12.785], [0.315, 10.251, -11.822], [-0.31, 6.421, -11.82], [-4.121, 7.246, -11.667], [-0.05, 1.078, -11.664], [-2.265, 10.384, -10.588], [2.26, 6.302, -10.585], [-6.264, 6.257, -10.398], [-1.981, 1.973, -10.105], [-2.19, 6.373, -10.102], [-6.213, 4.1, -8.975], [2.041, 4.24, -8.974], [-2.086, 4.171, -8.836], [2.09, 8.182, -8.782], [-2.087, 8.511, -8.778], [0.001, 8.348, -7.329], [-4.21, 4.148, -7.388], [-4.244, 8.372, -7.413], [0.069, -0.026, -7.415], [0.036, 4.198, -7.387], [-4.166, 2.093, -5.887], [-4.183, 6.264, -5.939], [-4.174, 10.434, -5.903], [0.011, 2.08, -5.939], [-0.006, 6.252, -5.886], [2.087, 6.262, -4.428], [-2.087, 2.087, -4.428], [-2.087, 6.262, -4.428], [-2.087, 10.436, -4.428], [-6.262, 6.262, -4.428], [2.087, 8.349, -2.952], [-2.087, 4.174, -2.952], [-2.087, 8.349, -2.952], [-6.262, 4.174, -2.952], [2.087, 4.174, -2.952], [-4.174, 8.349, -1.476], [0.0, 0.0, -1.476], [0.0, 4.174, -1.476], [0.0, 8.349, -1.476], [-4.174, 4.174, -1.476], [-4.174, 10.436, 0.0], [0.0, 2.087, 0.0], [0.0, 6.262, 0.0], [-4.174, 2.087, 0.0], [-4.174, 6.262, 0.0], [-2.087, 6.262, 1.476], [-2.087, 10.436, 1.476], [-6.262, 6.262, 1.476], [2.087, 6.262, 1.476], [-2.087, 2.087, 1.476], [-2.087, 8.349, 2.952], [-6.262, 4.174, 2.952], [2.087, 4.174, 2.952], [2.087, 8.349, 2.952], [-2.087, 4.174, 2.952], [0.0, 4.174, 4.428], [0.0, 8.349, 4.428], [-4.174, 4.174, 4.428], [-4.174, 8.349, 4.428], [0.0, 0.0, 4.428], [-0.0, 6.261, 5.938], [-4.193, 2.084, 5.897], [-4.155, 6.273, 5.903], [-4.194, 10.423, 5.903], [0.018, 2.09, 5.897], [-6.238, 6.401, 7.369], [2.102, 6.281, 7.43], [-2.088, 2.088, 7.327], [-2.104, 6.242, 7.43], [-2.114, 10.298, 7.369], [-6.266, 4.174, 8.615], [1.952, 8.406, 8.873], [-1.956, 4.117, 8.873], [-2.093, 8.281, 8.982], [2.089, 4.242, 8.984], [-4.2, 3.88, 10.01], [0.016, 0.299, 10.014], [-4.176, 8.344, 10.538], [-0.008, 7.874, 10.553], [0.001, 4.647, 10.557], [-0.623, 10.293, 11.659], [0.624, 2.228, 11.659], [-4.387, 10.97, 11.747], [-3.963, 5.73, 11.741], [-0.001, 6.263, 12.816], [-2.488, 10.731, 12.972], [-5.861, 5.968, 12.973], [-8.112, 4.6, 13.036], [2.188, 7.482, 13.026], [-2.19, 5.046, 13.024], [-4.416, 3.753, 13.034], [-1.19, 8.486, 13.047], [1.189, 4.039, 13.048], [-1.047, 2.758, 13.09], [1.048, 9.769, 13.091], [-4.916, 9.318, 13.1], [-3.435, 7.379, 13.101], [0.512, 7.98, 14.776], [-1.703, 6.776, 14.773], [-4.31, 11.215, 14.761], [-0.511, 4.548, 14.777], [1.703, 5.75, 14.774], [-6.262, 4.177, 14.77], [-4.038, 5.486, 14.762], [0.791, 2.216, 14.79], [-0.79, 10.312, 14.788], [-1.466, 0.937, 14.808], [-2.708, 3.243, 14.807], [-3.014, 9.007, 14.814], [-5.335, 7.692, 14.815], [0.001, 6.262, 16.547], [-1.255, 8.523, 16.515], [-3.525, 7.22, 16.497], [-4.822, 9.478, 16.498], [2.259, 7.518, 16.509], [0.96, 9.796, 16.511], [-4.491, 3.712, 16.507], [-2.562, 10.768, 16.51], [-8.031, 4.642, 16.507], [-0.958, 2.734, 16.511], [-2.256, 5.009, 16.51], [-5.785, 5.933, 16.513], [1.259, 4.001, 16.519], [0.493, 8.034, 18.239], [-0.803, 10.293, 18.239], [-3.049, 8.992, 18.219], [-4.328, 11.237, 18.24], [-1.445, 0.963, 18.233], [-2.729, 3.22, 18.236], [-4.014, 5.463, 18.249], [-6.263, 4.177, 18.25], [0.804, 2.235, 18.246], [-0.49, 4.492, 18.245], [-1.769, 6.756, 18.239], [-5.292, 7.702, 18.226], [1.773, 5.768, 18.239], [0.954, 9.8, 19.954], [-4.499, 3.699, 19.977], [-2.574, 10.746, 19.966], [-8.036, 4.651, 19.975], [-0.964, 2.728, 19.97], [-2.239, 4.985, 19.972], [-3.523, 7.24, 19.965], [-5.771, 5.94, 19.978], [1.299, 4.008, 19.953], [-0.0, 6.27, 19.952], [-1.289, 8.52, 19.956], [-4.804, 9.464, 19.958], [2.255, 7.538, 19.953], [-2.738, 3.21, 21.677], [-3.982, 5.486, 21.687], [-6.289, 4.149, 21.687], [0.815, 2.251, 21.678], [-0.445, 4.518, 21.674], [-1.745, 6.77, 21.705], [-3.047, 8.993, 21.724], [-5.277, 7.72, 21.704], [1.769, 5.786, 21.674], [0.483, 8.023, 21.674], [-0.82, 10.266, 21.705], [-4.35, 11.213, 21.707], [-1.478, 0.942, 21.675]]}, "structure_relaxed_in_r2scan": {"lattice_angstrom": [[4.174, 8.349, 0.0], [-8.349, 4.174, 0.0], [-3.036, 0.656, 38.218]], "species": ["Cu", "Cu", "Cu", "Cu", "Cu", "Cu", "Cu", "Cu", "Cu", "Cu", "Cu", "Cu", "Cu", "Cu", "Cu", "Cu", "Cu", "Cu", "Cu", "Cu", "Cu", "Cu", "Cu", "Cu", "Cu", "Cu", "P", "P", "P", "P", "In", "In", "In", "In", "In", "P", "P", "P", "P", "P", "In", "In", "In", "In", "In", "P", "P", "P", "P", "P", "In", "In", "In", "In", "In", "P", "P", "P", "P", "P", "In", "In", "In", "In", "In", "P", "P", "P", "P", "P", "In", "In", "In", "In", "In", "P", "P", "P", "P", "P", "In", "In", "In", "In", "In", "P", "P", "P", "P", "P", "In", "In", "In", "In", "In", "P", "P", "P", "P", "P", "In", "In", "In", "In", "In", "P", "P", "P", "P", "Cu", "Cu", "Cu", "Cu", "Cu", "Cu", "Cu", "Cu", "Cu", "Cu", "Cu", "Cu", "Cu", "Cu", "Cu", "Cu", "Cu", "Cu", "Cu", "Cu", "Cu", "Cu", "Cu", "Cu", "Cu", "Cu", "Cu", "Cu", "Cu", "Cu", "Cu", "Cu", "Cu", "Cu", "Cu", "Cu", "Cu", "Cu", "Cu", "Cu", "Cu", "Cu", "Cu", "Cu", "Cu", "Cu", "Cu", "Cu", "Cu", "Cu", "Cu", "Cu", "Cu", "Cu", "Cu", "Cu", "Cu", "Cu", "Cu", "Cu", "Cu", "Cu", "Cu", "Cu", "Cu", "Cu", "Cu", "Cu", "Cu", "Cu", "Cu", "Cu", "Cu", "Cu", "Cu", "Cu", "Cu", "Cu"], "cartesian_positions_angstrom": [[-6.268, 6.244, -14.924], [-2.714, 5.277, -14.891], [-1.464, 3.06, -14.893], [0.862, 4.339, -14.877], [-5.044, 3.981, -14.873], [-0.2, 0.767, -14.84], [-3.977, 7.559, -14.833], [-0.451, 6.619, -14.783], [0.447, 10.066, -14.781], [-1.821, 8.823, -14.762], [-3.12, 11.043, -14.795], [1.816, 7.855, -14.766], [-5.235, 9.803, -14.801], [-4.532, 5.685, -13.221], [0.343, 2.64, -13.228], [-0.937, 4.734, -13.183], [-3.224, 3.6, -13.19], [-6.746, 4.548, -13.148], [-5.778, 7.954, -13.15], [1.495, 6.021, -13.086], [-1.494, 10.656, -13.081], [-2.276, 6.959, -13.055], [-1.894, 1.362, -13.055], [0.007, 8.344, -12.997], [-3.642, 9.301, -12.777], [3.635, 7.384, -12.778], [0.317, 10.285, -11.836], [-0.31, 6.408, -11.835], [-4.139, 7.243, -11.666], [-0.024, 1.091, -11.66], [-2.332, 10.384, -10.604], [2.331, 6.3, -10.605], [-6.257, 6.251, -10.365], [-1.983, 1.974, -10.114], [-2.186, 6.371, -10.11], [-6.214, 4.092, -8.963], [2.047, 4.242, -8.968], [-2.083, 4.173, -8.838], [2.089, 8.183, -8.79], [-2.082, 8.508, -8.787], [0.004, 8.347, -7.338], [-4.204, 4.136, -7.388], [-4.234, 8.363, -7.411], [0.064, -0.019, -7.411], [0.037, 4.207, -7.389], [-4.165, 2.087, -5.881], [-4.182, 6.257, -5.935], [-4.174, 10.434, -5.901], [0.009, 2.087, -5.935], [-0.007, 6.258, -5.882], [2.087, 6.262, -4.428], [-2.087, 2.087, -4.428], [-2.087, 6.262, -4.428], [-2.087, 10.436, -4.428], [-6.262, 6.262, -4.428], [2.087, 8.349, -2.952], [-2.087, 4.174, -2.952], [-2.087, 8.349, -2.952], [-6.262, 4.174, -2.952], [2.087, 4.174, -2.952], [-4.174, 8.349, -1.476], [0.0, 0.0, -1.476], [0.0, 4.174, -1.476], [0.0, 8.349, -1.476], [-4.174, 4.174, -1.476], [-4.174, 10.436, 0.0], [0.0, 2.087, 0.0], [0.0, 6.262, 0.0], [-4.174, 2.087, 0.0], [-4.174, 6.262, 0.0], [-2.087, 6.262, 1.476], [-2.087, 10.436, 1.476], [-6.262, 6.262, 1.476], [2.087, 6.262, 1.476], [-2.087, 2.087, 1.476], [-2.087, 8.349, 2.952], [-6.262, 4.174, 2.952], [2.087, 4.174, 2.952], [2.087, 8.349, 2.952], [-2.087, 4.174, 2.952], [0.0, 4.174, 4.428], [0.0, 8.349, 4.428], [-4.174, 4.174, 4.428], [-4.174, 8.349, 4.428], [0.0, 0.0, 4.428], [-0.003, 6.262, 5.942], [-4.195, 2.085, 5.895], [-4.161, 6.275, 5.905], [-4.191, 10.423, 5.905], [0.014, 2.09, 5.894], [-6.245, 6.4, 7.376], [2.106, 6.272, 7.438], [-2.09, 2.088, 7.332], [-2.111, 6.249, 7.44], [-2.11, 10.296, 7.379], [-6.269, 4.175, 8.628], [1.949, 8.406, 8.874], [-1.957, 4.116, 8.879], [-2.081, 8.285, 9.005], [2.068, 4.236, 9.004], [-4.201, 3.887, 10.017], [0.011, 0.292, 10.021], [-4.183, 8.348, 10.546], [0.023, 7.877, 10.595], [-0.03, 4.657, 10.599], [-0.652, 10.303, 11.653], [0.633, 2.216, 11.682], [-4.434, 10.973, 11.752], [-3.919, 5.724, 11.75], [0.0, 6.266, 12.842], [-2.51, 10.722, 12.946], [-5.837, 5.981, 12.967], [-8.102, 4.591, 13.054], [2.176, 7.49, 13.041], [-2.178, 5.034, 13.038], [-4.41, 3.746, 13.036], [-1.2, 8.495, 13.061], [1.194, 4.034, 13.051], [-1.057, 2.753, 13.081], [1.034, 9.764, 13.074], [-4.915, 9.312, 13.102], [-3.434, 7.375, 13.1], [0.508, 7.986, 14.785], [-1.703, 6.781, 14.784], [-4.311, 11.204, 14.767], [-0.507, 4.534, 14.785], [1.708, 5.742, 14.784], [-6.259, 4.172, 14.759], [-4.039, 5.481, 14.772], [0.789, 2.211, 14.79], [-0.793, 10.316, 14.785], [-1.475, 0.943, 14.804], [-2.709, 3.237, 14.806], [-3.013, 9.007, 14.807], [-5.335, 7.686, 14.811], [-0.0, 6.258, 16.539], [-1.255, 8.535, 16.515], [-3.527, 7.219, 16.492], [-4.817, 9.476, 16.5], [2.262, 7.517, 16.5], [0.96, 9.8, 16.503], [-4.492, 3.713, 16.508], [-2.562, 10.77, 16.5], [-8.034, 4.641, 16.498], [-0.958, 2.728, 16.512], [-2.254, 5.0, 16.503], [-5.785, 5.926, 16.514], [1.261, 3.989, 16.514], [0.496, 8.035, 18.223], [-0.803, 10.302, 18.227], [-3.047, 8.993, 18.207], [-4.321, 11.244, 18.229], [-1.448, 0.962, 18.227], [-2.726, 3.217, 18.231], [-4.008, 5.46, 18.242], [-6.266, 4.174, 18.247], [0.807, 2.227, 18.244], [-0.483, 4.486, 18.236], [-1.77, 6.756, 18.219], [-5.288, 7.698, 18.213], [1.774, 5.765, 18.219], [0.947, 9.799, 19.94], [-4.497, 3.701, 19.97], [-2.573, 10.741, 19.952], [-8.04, 4.647, 19.967], [-0.959, 2.727, 19.963], [-2.23, 4.989, 19.96], [-3.518, 7.246, 19.952], [-5.758, 5.941, 19.965], [1.31, 4.011, 19.939], [0.003, 6.272, 19.938], [-1.285, 8.521, 19.933], [-4.801, 9.468, 19.939], [2.261, 7.528, 19.94], [-2.734, 3.211, 21.652], [-3.968, 5.494, 21.671], [-6.286, 4.15, 21.661], [0.826, 2.253, 21.657], [-0.436, 4.517, 21.655], [-1.739, 6.781, 21.682], [-3.037, 8.995, 21.706], [-5.265, 7.728, 21.683], [1.778, 5.782, 21.653], [0.485, 8.026, 21.65], [-0.818, 10.262, 21.685], [-4.342, 11.205, 21.689], [-1.478, 0.939, 21.65]]}}, {"contact_face": "(111)", "contact_strains_percent": [4.4, 0.4], "area_angstrom2": 87.1, "formula": "Cu109In40P45", "electron_barrier_eV": 0.28, "hole_barrier_eV": 1.06, "interface_energy_J_per_m2": 0.95, "k_mesh": [4, 4, 1], "largest_force_eV_per_angstrom": 0.021, "relaxation_settled": true, "thickest_mixed_layer_angstrom": 0.2, "contact_atoms": 109, "contact_atoms_over_3.6_angstrom_from_the_semiconductors": 75, "structure_from_the_learned_potential": {"lattice_angstrom": [[4.174, 8.349, 0.0], [-8.349, 4.174, 0.0], [-2.396, 5.194, 39.64]], "species": ["Cu", "Cu", "Cu", "Cu", "Cu", "Cu", "Cu", "Cu", "Cu", "Cu", "Cu", "Cu", "Cu", "Cu", "Cu", "Cu", "Cu", "Cu", "Cu", "Cu", "Cu", "Cu", "Cu", "Cu", "Cu", "Cu", "Cu", "Cu", "Cu", "Cu", "P", "P", "P", "Cu", "Cu", "P", "P", "In", "In", "In", "In", "In", "P", "P", "P", "P", "P", "In", "In", "In", "In", "In", "P", "P", "P", "P", "P", "In", "In", "In", "In", "In", "P", "P", "P", "P", "P", "In", "In", "In", "In", "In", "P", "P", "P", "P", "P", "In", "In", "In", "In", "In", "P", "P", "P", "P", "P", "In", "In", "In", "In", "In", "P", "P", "P", "P", "P", "In", "In", "In", "In", "In", "P", "P", "P", "P", "P", "In", "In", "In", "In", "In", "P", "Cu", "Cu", "P", "P", "P", "P", "Cu", "Cu", "Cu", "Cu", "Cu", "Cu", "Cu", "Cu", "Cu", "Cu", "Cu", "Cu", "Cu", "Cu", "Cu", "Cu", "Cu", "Cu", "Cu", "Cu", "Cu", "Cu", "Cu", "Cu", "Cu", "Cu", "Cu", "Cu", "Cu", "Cu", "Cu", "Cu", "Cu", "Cu", "Cu", "Cu", "Cu", "Cu", "Cu", "Cu", "Cu", "Cu", "Cu", "Cu", "Cu", "Cu", "Cu", "Cu", "Cu", "Cu", "Cu", "Cu", "Cu", "Cu", "Cu", "Cu", "Cu", "Cu", "Cu", "Cu", "Cu", "Cu", "Cu", "Cu", "Cu", "Cu", "Cu", "Cu", "Cu", "Cu", "Cu", "Cu", "Cu", "Cu", "Cu"], "cartesian_positions_angstrom": [[-0.645, 8.095, -15.838], [-5.677, 6.434, -15.801], [-3.112, 7.272, -15.811], [-4.302, 2.31, -15.784], [1.339, 6.452, -15.804], [-5.102, 8.945, -15.797], [1.85, 8.95, -15.781], [-2.562, 9.799, -15.781], [-4.533, 11.498, -15.762], [0.155, 1.439, -15.737], [-1.23, 5.572, -15.749], [0.723, 3.963, -15.73], [-3.738, 4.777, -15.721], [-1.793, 3.153, -15.656], [-6.276, 3.979, -15.602], [-4.612, 7.498, -13.872], [0.365, 9.191, -13.869], [-0.169, 6.671, -13.871], [-4.052, 10.031, -13.859], [-7.045, 6.683, -13.798], [-1.38, 1.64, -13.756], [-2.111, 8.336, -13.793], [2.32, 7.505, -13.743], [1.796, 5.021, -13.738], [-2.646, 5.778, -13.71], [-1.578, 10.894, -13.663], [-3.288, 3.323, -13.641], [-5.155, 5.028, -13.634], [-0.642, 4.109, -13.418], [-7.78, 4.233, -13.376], [-0.004, 2.077, -11.995], [-4.156, 6.332, -11.887], [-0.02, 10.34, -11.87], [-3.997, 8.613, -11.844], [-0.14, 8.054, -11.826], [0.019, 5.794, -11.815], [-4.171, 10.874, -11.786], [-6.29, 6.237, -10.402], [-2.063, 2.102, -10.398], [-2.085, 6.19, -10.339], [2.09, 6.262, -10.329], [-2.075, 10.499, -10.316], [-2.086, 8.339, -8.898], [-6.241, 8.322, -8.881], [2.067, 8.369, -8.872], [-2.091, 4.136, -8.84], [-6.253, 4.211, -8.832], [-0.013, 8.356, -7.385], [-4.171, 4.176, -7.357], [-4.165, 8.338, -7.39], [-0.021, 0.001, -7.384], [0.021, 4.172, -7.389], [-4.179, 2.083, -5.901], [-4.169, 6.265, -5.9], [-4.173, 10.428, -5.917], [0.001, 2.087, -5.909], [0.0, 6.263, -5.916], [2.087, 6.262, -4.428], [-2.087, 2.087, -4.428], [-2.087, 6.262, -4.428], [-2.087, 10.436, -4.428], [-6.262, 6.262, -4.428], [2.087, 8.349, -2.952], [-2.087, 4.174, -2.952], [-2.087, 8.349, -2.952], [-6.262, 4.174, -2.952], [2.087, 4.174, -2.952], [-4.174, 8.349, -1.476], [0.0, 0.0, -1.476], [0.0, 4.174, -1.476], [0.0, 8.349, -1.476], [-4.174, 4.174, -1.476], [-4.174, 10.436, 0.0], [0.0, 2.087, 0.0], [0.0, 6.262, 0.0], [-4.174, 2.087, 0.0], [-4.174, 6.262, 0.0], [-2.087, 6.262, 1.476], [-2.087, 10.436, 1.476], [-6.262, 6.262, 1.476], [2.087, 6.262, 1.476], [-2.087, 2.087, 1.476], [-2.087, 8.349, 2.952], [-6.262, 4.174, 2.952], [2.087, 4.174, 2.952], [2.087, 8.349, 2.952], [-2.087, 4.174, 2.952], [0.0, 4.174, 4.428], [0.0, 8.349, 4.428], [-4.174, 4.174, 4.428], [-4.174, 8.349, 4.428], [0.0, 0.0, 4.428], [0.015, 6.265, 5.913], [-4.192, 2.083, 5.91], [-4.168, 6.263, 5.91], [-4.175, 10.437, 5.902], [-0.004, 2.083, 5.913], [-6.259, 6.256, 7.379], [2.104, 6.268, 7.388], [-2.103, 2.079, 7.37], [-2.077, 6.27, 7.374], [-2.106, 10.437, 7.389], [-2.091, 4.172, 8.844], [2.059, 4.177, 8.855], [-6.226, 4.168, 8.868], [-2.118, 8.349, 8.878], [2.109, 8.355, 8.882], [-0.008, 8.345, 10.335], [0.041, 0.116, 10.359], [-0.038, 4.17, 10.351], [-4.222, 8.243, 10.361], [-4.13, 4.163, 10.376], [-4.192, 10.45, 11.79], [1.911, 6.206, 11.826], [-1.946, 10.398, 11.834], [-0.362, 6.274, 11.849], [-3.849, 2.051, 11.884], [0.292, 2.159, 11.927], [-4.466, 6.196, 11.931], [-6.266, 6.29, 13.415], [-1.82, 5.5, 13.598], [-2.385, 2.939, 13.614], [0.123, 3.782, 13.661], [-1.266, 7.992, 13.726], [1.205, 8.818, 13.72], [-4.274, 4.652, 13.706], [-6.864, 3.792, 13.761], [-3.691, 7.186, 13.774], [3.162, 7.133, 13.789], [-5.727, 8.807, 13.776], [-0.519, 1.247, 13.784], [-3.244, 9.654, 13.819], [0.654, 6.31, 13.876], [-0.728, 10.512, 13.9], [-1.349, 4.033, 15.654], [-5.786, 4.872, 15.687], [0.653, 2.356, 15.697], [-5.258, 7.347, 15.715], [-2.738, 8.234, 15.773], [-3.253, 5.706, 15.751], [1.705, 7.401, 15.786], [-1.931, 1.536, 15.767], [1.144, 4.843, 15.77], [-4.152, 12.39, 15.781], [-3.812, 3.237, 15.778], [-0.253, 9.029, 15.808], [-0.83, 6.54, 15.799], [-4.722, 9.866, 15.825], [-2.199, 10.737, 15.829], [-1.724, 9.286, 17.832], [-2.278, 6.787, 17.81], [-2.777, 4.274, 17.783], [-3.376, 1.775, 17.798], [-3.676, 10.953, 17.815], [-4.23, 8.434, 17.808], [-4.753, 5.933, 17.749], [-5.304, 3.452, 17.79], [2.739, 8.454, 17.811], [2.156, 5.94, 17.814], [1.642, 3.426, 17.782], [-7.248, 5.104, 17.761], [0.224, 7.61, 17.82], [-0.326, 5.094, 17.778], [-0.842, 2.605, 17.735], [-3.198, 9.513, 19.85], [-3.744, 7.013, 19.835], [-4.26, 4.507, 19.796], [-0.669, 10.358, 19.827], [3.204, 7.004, 19.826], [-5.706, 8.678, 19.839], [-6.214, 6.172, 19.799], [-6.78, 3.665, 19.802], [1.27, 8.683, 19.828], [0.694, 6.174, 19.839], [0.167, 3.67, 19.81], [-0.372, 1.166, 19.794], [-1.255, 7.846, 19.851], [-1.779, 5.34, 19.826], [-2.304, 2.833, 19.805], [-4.674, 9.738, 21.87], [-5.205, 7.256, 21.87], [-5.728, 4.731, 21.808], [-2.143, 10.581, 21.862], [1.747, 7.237, 21.855], [1.159, 4.756, 21.885], [0.661, 2.23, 21.816], [-4.074, 12.229, 21.806], [-0.208, 8.914, 21.84], [-0.778, 6.397, 21.873], [-1.283, 3.913, 21.871], [-1.836, 1.395, 21.83], [-2.728, 8.088, 21.905], [-3.251, 5.577, 21.844], [-3.772, 3.068, 21.826]]}, "structure_relaxed_in_r2scan": {"lattice_angstrom": [[4.174, 8.349, 0.0], [-8.349, 4.174, 0.0], [-2.403, 5.204, 39.628]], "species": ["Cu", "Cu", "Cu", "Cu", "Cu", "Cu", "Cu", "Cu", "Cu", "Cu", "Cu", "Cu", "Cu", "Cu", "Cu", "Cu", "Cu", "Cu", "Cu", "Cu", "Cu", "Cu", "Cu", "Cu", "Cu", "Cu", "Cu", "Cu", "Cu", "Cu", "P", "P", "P", "Cu", "Cu", "P", "P", "In", "In", "In", "In", "In", "P", "P", "P", "P", "P", "In", "In", "In", "In", "In", "P", "P", "P", "P", "P", "In", "In", "In", "In", "In", "P", "P", "P", "P", "P", "In", "In", "In", "In", "In", "P", "P", "P", "P", "P", "In", "In", "In", "In", "In", "P", "P", "P", "P", "P", "In", "In", "In", "In", "In", "P", "P", "P", "P", "P", "In", "In", "In", "In", "In", "P", "P", "P", "P", "P", "In", "In", "In", "In", "In", "P", "Cu", "Cu", "P", "P", "P", "P", "Cu", "Cu", "Cu", "Cu", "Cu", "Cu", "Cu", "Cu", "Cu", "Cu", "Cu", "Cu", "Cu", "Cu", "Cu", "Cu", "Cu", "Cu", "Cu", "Cu", "Cu", "Cu", "Cu", "Cu", "Cu", "Cu", "Cu", "Cu", "Cu", "Cu", "Cu", "Cu", "Cu", "Cu", "Cu", "Cu", "Cu", "Cu", "Cu", "Cu", "Cu", "Cu", "Cu", "Cu", "Cu", "Cu", "Cu", "Cu", "Cu", "Cu", "Cu", "Cu", "Cu", "Cu", "Cu", "Cu", "Cu", "Cu", "Cu", "Cu", "Cu", "Cu", "Cu", "Cu", "Cu", "Cu", "Cu", "Cu", "Cu", "Cu", "Cu", "Cu", "Cu", "Cu", "Cu"], "cartesian_positions_angstrom": [[-0.65, 8.102, -15.834], [-5.674, 6.439, -15.792], [-3.109, 7.282, -15.807], [-4.296, 2.317, -15.775], [1.341, 6.454, -15.808], [-5.104, 8.953, -15.808], [1.851, 8.955, -15.794], [-2.561, 9.808, -15.786], [-4.532, 11.5, -15.759], [0.154, 1.44, -15.736], [-1.229, 5.58, -15.753], [0.726, 3.96, -15.73], [-3.736, 4.783, -15.722], [-1.786, 3.161, -15.652], [-6.273, 3.984, -15.61], [-4.612, 7.512, -13.875], [0.372, 9.18, -13.873], [-0.168, 6.66, -13.878], [-4.045, 10.034, -13.867], [-7.038, 6.677, -13.796], [-1.385, 1.634, -13.756], [-2.103, 8.334, -13.79], [2.317, 7.506, -13.758], [1.807, 5.016, -13.747], [-2.636, 5.787, -13.709], [-1.576, 10.883, -13.673], [-3.286, 3.327, -13.647], [-5.152, 5.019, -13.628], [-0.644, 4.105, -13.417], [-7.778, 4.225, -13.393], [-0.015, 2.086, -12.013], [-4.158, 6.335, -11.9], [-0.022, 10.34, -11.88], [-3.998, 8.61, -11.844], [-0.142, 8.061, -11.83], [0.012, 5.809, -11.812], [-4.176, 10.863, -11.79], [-6.298, 6.241, -10.413], [-2.063, 2.097, -10.4], [-2.095, 6.187, -10.34], [2.087, 6.26, -10.329], [-2.073, 10.499, -10.318], [-2.09, 8.339, -8.893], [-6.246, 8.32, -8.877], [2.068, 8.368, -8.869], [-2.093, 4.133, -8.838], [-6.258, 4.214, -8.836], [-0.013, 8.356, -7.386], [-4.175, 4.174, -7.361], [-4.168, 8.334, -7.39], [-0.019, -0.0, -7.385], [0.018, 4.17, -7.389], [-4.181, 2.083, -5.897], [-4.169, 6.262, -5.895], [-4.175, 10.429, -5.912], [-0.0, 2.086, -5.903], [0.0, 6.261, -5.912], [2.087, 6.262, -4.428], [-2.087, 2.087, -4.428], [-2.087, 6.262, -4.428], [-2.087, 10.436, -4.428], [-6.262, 6.262, -4.428], [2.087, 8.349, -2.952], [-2.087, 4.174, -2.952], [-2.087, 8.349, -2.952], [-6.262, 4.174, -2.952], [2.087, 4.174, -2.952], [-4.174, 8.349, -1.476], [0.0, 0.0, -1.476], [0.0, 4.174, -1.476], [0.0, 8.349, -1.476], [-4.174, 4.174, -1.476], [-4.174, 10.436, 0.0], [0.0, 2.087, 0.0], [0.0, 6.262, 0.0], [-4.174, 2.087, 0.0], [-4.174, 6.262, 0.0], [-2.087, 6.262, 1.476], [-2.087, 10.436, 1.476], [-6.262, 6.262, 1.476], [2.087, 6.262, 1.476], [-2.087, 2.087, 1.476], [-2.087, 8.349, 2.952], [-6.262, 4.174, 2.952], [2.087, 4.174, 2.952], [2.087, 8.349, 2.952], [-2.087, 4.174, 2.952], [0.0, 4.174, 4.428], [0.0, 8.349, 4.428], [-4.174, 4.174, 4.428], [-4.174, 8.349, 4.428], [0.0, 0.0, 4.428], [0.016, 6.266, 5.91], [-4.194, 2.084, 5.906], [-4.17, 6.264, 5.901], [-4.175, 10.437, 5.9], [-0.002, 2.084, 5.903], [-6.258, 6.26, 7.378], [2.107, 6.266, 7.396], [-2.102, 2.08, 7.368], [-2.077, 6.272, 7.374], [-2.107, 10.439, 7.397], [-2.09, 4.172, 8.834], [2.066, 4.171, 8.865], [-6.226, 4.18, 8.872], [-2.111, 8.347, 8.878], [2.109, 8.36, 8.876], [0.001, 8.344, 10.341], [0.039, 0.13, 10.364], [-0.039, 4.17, 10.349], [-4.209, 8.232, 10.376], [-4.125, 4.167, 10.374], [-4.197, 10.457, 11.795], [1.916, 6.203, 11.837], [-1.96, 10.418, 11.846], [-0.348, 6.274, 11.854], [-3.87, 2.053, 11.89], [0.245, 2.176, 11.942], [-4.417, 6.178, 11.951], [-6.27, 6.297, 13.41], [-1.836, 5.51, 13.584], [-2.383, 2.938, 13.596], [0.114, 3.786, 13.671], [-1.274, 8.001, 13.751], [1.208, 8.809, 13.739], [-4.285, 4.643, 13.721], [-6.85, 3.796, 13.774], [-3.701, 7.202, 13.783], [3.159, 7.138, 13.797], [-5.742, 8.807, 13.794], [-0.522, 1.249, 13.798], [-3.249, 9.656, 13.826], [0.652, 6.306, 13.887], [-0.732, 10.508, 13.911], [-1.353, 4.031, 15.661], [-5.78, 4.87, 15.704], [0.66, 2.35, 15.704], [-5.248, 7.346, 15.725], [-2.74, 8.236, 15.788], [-3.248, 5.702, 15.755], [1.702, 7.394, 15.802], [-1.928, 1.531, 15.779], [1.137, 4.838, 15.78], [-4.151, 12.387, 15.783], [-3.807, 3.233, 15.777], [-0.25, 9.029, 15.815], [-0.832, 6.537, 15.801], [-4.724, 9.861, 15.824], [-2.206, 10.734, 15.842], [-1.724, 9.293, 17.837], [-2.278, 6.788, 17.805], [-2.78, 4.278, 17.783], [-3.375, 1.776, 17.803], [-3.685, 10.953, 17.817], [-4.23, 8.439, 17.815], [-4.752, 5.938, 17.755], [-5.299, 3.454, 17.795], [2.742, 8.457, 17.817], [2.155, 5.942, 17.814], [1.643, 3.429, 17.781], [-7.252, 5.106, 17.767], [0.218, 7.615, 17.825], [-0.324, 5.099, 17.787], [-0.838, 2.609, 17.738], [-3.203, 9.518, 19.849], [-3.745, 7.015, 19.833], [-4.26, 4.517, 19.799], [-0.668, 10.359, 19.829], [3.201, 7.003, 19.826], [-5.712, 8.681, 19.835], [-6.22, 6.175, 19.796], [-6.78, 3.663, 19.793], [1.272, 8.685, 19.822], [0.692, 6.18, 19.841], [0.169, 3.672, 19.81], [-0.37, 1.171, 19.799], [-1.263, 7.849, 19.844], [-1.784, 5.342, 19.821], [-2.306, 2.838, 19.799], [-4.679, 9.741, 21.864], [-5.208, 7.258, 21.863], [-5.742, 4.733, 21.8], [-2.142, 10.584, 21.854], [1.746, 7.25, 21.851], [1.162, 4.76, 21.878], [0.665, 2.236, 21.818], [-4.075, 12.233, 21.798], [-0.204, 8.915, 21.829], [-0.778, 6.404, 21.87], [-1.287, 3.919, 21.857], [-1.84, 1.404, 21.821], [-2.727, 8.094, 21.895], [-3.248, 5.578, 21.842], [-3.775, 3.078, 21.816]]}}], "notes_on_the_results": {"notes": ["in cells 1, 2 and 4 the two interfaces together are rich in the semiconductor's anions, as the search could choose among a face's endings and add atoms; a real contact with fewer to draw on could have another barrier", "the chemical potentials given are in the middle of the range that the two crystals allow; the search could add or remove atoms at those, as if from a reservoir, and the interface energy includes what that gained; had the two crystals been their only source, with pure elements left over, the same cells would give about 1.1 J/m², or less if those elements reacted in turn", "at electron barriers under 0.09 eV the Fermi level is inside r²SCAN's own conduction band, whose electrons may hold the barrier up"]}, "run_times": ["structure search with the learned potential PET-MAD, 8 runs (107 to 242 atoms): 606 to 1,377 s each on 16 vCPUs (AMD EPYC, Intel Xeon).", "r²SCAN relaxation in our DFT code (223 atoms): 236 s on 60 vCPUs (AMD EPYC).", "r²SCAN single point in our DFT code (223 atoms): 730 s on 60 vCPUs (AMD EPYC).", "r²SCAN relaxation in our DFT code, 3 runs (107 to 194 atoms): 81 to 331 s each on 16 vCPUs (AMD EPYC).", "r²SCAN single point in our DFT code (107 atoms): 182 s on 16 vCPUs (AMD EPYC).", "r²SCAN single point in our DFT code, 2 runs (187 to 194 atoms): 295 to 362 s each on 60 vCPUs (AMD EPYC)."]}